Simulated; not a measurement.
{"formula": "Nb6MoFe", "space_group": "I4/mmm", "property": "magnetocrystalline anisotropy and orbital moments", "method": {"name": "r²SCAN with spin–orbit coupling, in the projected form, by second variation, summed by tetrahedra", "program": "dft", "known_error": "On 20 ferromagnetic metals in our tests, given their measured structures and orders, it had the measured easy direction for 16 and the anisotropy constant within a factor of two for 10, but another order can reverse its sign. r²SCAN has no unique form for spins that can tilt. On 60 random magnets with small cells, in the DFT code but with smearing, older PAW data and coarser k-meshes, the spin–orbit part in its multicollinear form, which we trust less, differed from the projected form's by a median of 21%, and had the other sign for 6. In the projected form, second variation came within 10% of self-consistent runs for 56 of the 58 of those that had both."}, "notes": ["In the calculated order, spins are opposed in all of the Fe–Fe pairs at 4.55 Å and in none at 6.43 Å. The real crystal's pattern can be another.", "The anisotropy is for 0 K, and includes the dipolar energy. We haven't tested the orbital moments against measurements.", "An element's sites are numbered as they come in the structure.", "The remaining notes are on the crystal's structure and ground state.", "r²SCAN puts the magnetic metals Cr, Fe and Co too low in energy beside many of their compounds, so one that has been made can seem unstable, most of all where that element is among its competing phases.", "r²SCAN can give a metal moments that are too large, or that the real one lacks, and can choose the wrong order."], "caution": "Some of these results are doubtful; see the notes after them.", "values": {"anisotropy_constant_MJ_per_m3": 0.018, "anisotropy_energy_meV_per_magnetic_atom": 0.015, "easy_axis": "[1 −1 0]", "hard_axis": "[110]", "direction_is_clear_of_the_k_point_error": true, "orbital_moments_μB": {"spins along [1 −1 0]": {"Nb1": -0.005, "Fe": 0.049}, "spins along c": {"Nb1": -0.006, "Fe": 0.049}}}, "structure": {"cell": {"a": 4.55, "c": 13.03}, "sites": [["Nb", "4e", 0, 0, 0.2489], ["Nb", "8g", 0, 0.5, 0.1197], ["Mo", "2a", 0, 0, 0], ["Fe", "2b", 0, 0, 0.5]], "relaxed_in": "r²SCAN", "starting_structure": "a calculated one from the Alexandria database"}, "ground_state": {"method": "r²SCAN", "program": "dft", "energy_above_hull_meV_per_atom": 47, "magnetic_order": "antiferromagnetic"}, "notes_on_the_results": {"notes": ["Spin–orbit coupling is added to the collinear state by second variation. In r²SCAN the spin moments within atomic spheres are Nb1 ±0.06, Fe ±2.12 μB.", "The easiest direction is [1 −1 0]. Spins along c cost 0.0154 meV per magnetic atom more, and along [110], the hardest, 0.0990. The barrier between the first two is K = 0.0183 MJ/m³, to within about 0.0077 from the k-points and how they are summed. The order has less symmetry than the crystal, and this is for the domain whose spins are reversed by the shortest step along [1 −1 1] and kept by that along [111].", "In meV per magnetic atom, the energy along c less that along [1 −1 0] is made of +0.0086 from spin–orbit coupling in second variation with smearing, +0.0116 from removing the smearing and −0.0048 from the dipolar fields between the atoms (without a sample's shape). Half the change in each element's spin–orbit energy is Nb +0.0231, Mo −0.0275, Fe +0.0158. That splits what two elements cause together equally between them, and would add up to the first part if second order were exact. The shares leave out what removing the smearing adds, so they are at best a rough guide to which element causes the anisotropy.", "Orbital moments are means over a site's atoms, projected on orthogonalised (Löwdin) atomic orbitals, in second variation, and positive where parallel to the atom's spin.", "The elements' parts nearly cancel, so second variation may be far off a self-consistent result.", "The dipolar part is summed over the spin density of the run without spin–orbit coupling. It leaves out each atom's field on itself, taking an atom to be all the points that lie nearest to it. With touching spheres as the atoms, it would be −0.0050 meV per magnetic atom, in place of −0.0048.", "In its projected form, r²SCAN sees the spin density only along the direction that is being tested, so a tilt of the spins away from that direction has no exchange field.", "The finest k-mesh has 1,296 points. The directions' energies are summed on it by tetrahedra, which have no smearing but converge more slowly with the k-mesh. The density, the spin and orbital moments and the elements' shares have a Gaussian smearing of 0.1 eV. The PAW data and the cutoff, of 561 eV, are the defaults of the DFT code."]}, "run_times": {"this_property": ["r²SCAN single point (16 atoms, 162 k-points, spin-polarised): 31 s on 8 vCPUs (Intel Xeon).", "NumPy and SciPy, dipolar sum over the spin density: 6 s on 8 vCPUs (Intel Xeon).", "r²SCAN single point with force-theorem magnetic anisotropy, continued from the converged state (16 atoms, 162 k-points, 1,296-point k-mesh for the non-self-consistent bands, spin-polarised): 4.5 min on 8 vCPUs (Intel Xeon).", "Together these used 41 vCPU-minutes."]}}